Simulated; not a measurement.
{"step": "Rh(EtCp)(cod)* → Rh(cod)* + (EtCp)*", "abbreviations": {"EtCp": "ethylcyclopentadienyl, C7H9", "cod": "1,5-cyclooctadiene, C8H12"}, "face": "Rh(100)", "about": "Part of a network of reactions for the thermal atomic layer deposition of Rh on itself. The slab was cut from the crystal at rev-vdW-DF2's lattice (a = 3.811 Å), and is 7.6 Å thick, with its lowest 60% of atoms held. In rev-vdW-DF2 its surface energy is 14% above that of the lowest face that was tried, (111). In rev-vdW-DF2's tests of this slab with Cl, CO and an adatom, a finer k-mesh than the energies' moved an energy of adsorption by up to 0.01 eV (0.6%), a wider cell (where the site was the same) by 0.007 eV (0.4%), and more held layers by 0.02 eV (1.1%), where the percentages are of those energies' mean size.", "method": "Plane-wave PAW DFT in our DFT code. rev-vdW-DF2 made the structures and vibrations, from starts that learned potentials proposed, and r²SCAN+rVV10, optB88-vdW and RPBE are single points on those structures. optB88-vdW is close kin to rev-vdW-DF2, so their agreement shows little, and RPBE has no dispersion, so it binds large fragments too weakly. A star marks what is adsorbed. Each fragment is alone in its cell on a clean face, where a film that grows is crowded and rough. Energies are electronic, with no zero-point energy unless they say so. The slab is Rh125, with its lowest 75 atoms held, in a cell of 1.82 nm² by 30 Å, with a dipole correction. Its k-mesh is 2×2 shifted for structures and 3×3 shifted for energies, which are extrapolated from a Gaussian smearing of 0.2 eV. Each energy had a search for lower electronic states. rev-vdW-DF2's also tested for a magnet, and the other methods have spin only where it found one. Wavenumbers are with the slab held still, so by the reduced mass the stretch of a bond to one of its atoms is too low, by up to about half where that atom is much the lighter. Reactants and products are each at their lowest found, and apart, from runs that aren't among those timed here. For a metal complex that any cycle doses, a whole silane, H2, O2, O3 and N2O, that is only among the forms in which it lands from the gas. Free molecules and solids were relaxed in rev-vdW-DF2 too, in cells and meshes of their own, and each method has one cutoff for them and the slab. Atoms count as bonded within 1.22 times the sum of their covalent radii plus 0.1 Å, and hollows of different stacking aren't told apart.", "search": "The learned potential PET-MAD began 32 scans, and refined the lowest, which it also tried at 24 other places. Another learned potential climbed from 32 copies of the lowest tops. DFT tried 3 of the lowest paths, and a lower one may exist. Moves between sites and conformers are taken to be faster than the step. One calculator jumped between all these structures, which is the likely cause of any warning on its trajectory's energy.", "known_errors": ["Against 15 barriers of small molecules on Ru, Rh, Ir and NiAl, derived from measurements (three are those of functionals that match molecular beams, one of them RPBE), the mean absolute error was 0.41 eV (46% of the mean size) in rev-vdW-DF2, 0.50 (55%) in r²SCAN+rVV10, 0.35 (39%) in optB88-vdW and 0.16 (18%) in RPBE. On average rev-vdW-DF2 put the 7 from the gas 0.56 eV (77%) too low, the 5 splittings on the surface 0.29 eV (31%) too low and the 3 recombinations 0.28 eV (22%) too high. In rev-vdW-DF2, 29 differences between them of over 0.2 eV (0.87 on average) were 58% off, and 86% had the right sign. So rev-vdW-DF2 missed our pass mark (0.2 eV and 25%, with differences under 50% off and 85% right in sign). RPBE met it. Trends between faces are barely tested. No measured case had a halogen, a precursor or a large ligand, or was on Mo or a silicide.", "In all 26 whole reactions that were checked against tabulated enthalpies (of metal halides, carbonyls and RuO₄), all four methods put the way from the gaseous precursor to the film too far uphill, by a mean 1.6 to 1.9 eV a molecule (47% to 57% of the mean size). Their spread doesn't show this error, and how it's shared among the steps is unknown.", "A random 162 steps were searched again on PET-MAD alone, about three times as hard and from another seed. In rev-vdW-DF2 its top was over 0.1 eV lower (about 14% of a typical barrier) in 24, and that much higher in 11. Only 10 of the lower ones were converged saddles that lead to the products, and those were at most 0.5 eV lower.", "As a test of the program alone, VASP made r²SCAN+rVV10 single points on the same structures for 1099 steps of smaller fragments without spin. Its barriers differed from our DFT code's by a mean 0.004 eV (0.6% of their mean size), and by at most 0.03."], "outcome": "On the lowest proposed path DFT couldn't converge this step's saddle, so the barrier is only an estimate, which may be too high or too low. The top is no stationary point: DFT relaxed it with its reacting coordinates held where PET-MAD's path was highest, and with springs on any other bond within the adsorbate that was about to part. Its distances from the slab were held too, as a first relaxation slid away from that point or was otherwise unsound. ", "reaction_energy_eV": {"rev-vdW-DF2": -2.59, "r²SCAN+rVV10": -2.76, "optB88-vdW": -2.59, "RPBE": -2.15, "range": "0.61 eV, 24% of their mean size (0.17 eV without RPBE)", "signs": "agree"}, "in_rev-vdW-DF2": {"apart": {"Rh(EtCp)(cod)*": "C to 1 Rh (×4)", "Rh(cod)*": "Rh to 4 Rh", "(EtCp)*": "C to 1 Rh (×5)"}, "at_the_top": {"bonds_to_the_slab_Å": {"C9–Rh(s)": [2.12], "C10–Rh(s)": [2.2], "C12–Rh(s)": [2.18], "C14–Rh(s)": [2.1], "C16–Rh(s)": [2.11]}, "own_bonds_Å": {"C2–C6": 1.52, "C6–C9": 1.52, "C9–C10": 1.48, "Rh1–C12": 2.39, "C10–C12": 1.44, "Rh1–H13": 2.0, "C12–C14": 1.47, "C9–C16": 1.5, "C14–C16": 1.49, "Rh1–C18": 2.1, "Rh1–C20": 2.11, "C18–C20": 1.42, "C20–C22": 1.52, "C22–C25": 1.54, "Rh1–C28": 2.09, "C25–C28": 1.51, "Rh1–C30": 2.12, "C28–C30": 1.43, "C30–C32": 1.52, "C18–C35": 1.51, "C32–C35": 1.54}, "bader_charge_e": 0.06, "bader_charges_e": {"Rh1": 0.4, "C2": 0.01, "C6": 0.06, "C9": -0.07, "C10": -0.1, "C12": -0.22, "C14": -0.13, "C16": -0.1, "C18": -0.06, "C20": -0.09, "C22": 0.05, "C25": 0.05, "C28": -0.06, "C30": -0.07, "C32": 0.04, "C35": 0.03}, "work_function_eV": {"clean": 5.37, "with_it": 3.95}, "d_band_centre_of_the_bonded_atoms_when_clean_eV": -1.69, "largest_move_of_a_slab_atom_Å": 0.12, "wavenumbers_cm-1": "11 17 32 42 52 70 70 99 107 139 149 167 185 221 238 246 268 325 329 365 370 385 398 450 451 466 489 541 551 576 654 655 669 672 710 750 753 759 777 790 803 811 819 853 859 864 875 916 926 932 953 960 965 978 991 1005 1030 1043 1052 1070 1091 1136 1145 1150 1162 1189 1194 1207 1212 1224 1238 1269 1277 1283 1303 1306 1316 1323 1341 1346 1346 1372 1403 1416 1417 1424 1434 1435 1438 1458 2694 2734 2819 2828 2860 2878 2899 2906 2907 2917 2958 2963 2965 2967 2971 2988 2991 2994 3004 3008 3085"}}, "notes": ["Rh(EtCp)(cod)* is taken as it lands from the gas, with no full bond from its Rh to the slab. A form with one may be much lower, and may be the one in which it lands on another face.", "Whatever has over nine atoms other than H is in a wider cell than the rest. Each energy is taken against its own cell's clean slab.", "In RPBE the reactant lies above the free molecule at this structure, so that method's rates here mean little."], "run_times": ["a search for a fragment's poses with the learned potential PET-MAD (162 atoms): 2,110 s on 16 vCPUs (AMD EPYC).", "a search for a step's saddles with the learned potential PET-MAD (162 atoms): 7,779 s on 16 vCPUs (Intel Xeon).", "rev-vdW-DF2 search for a saddle and its ends in our DFT code, with the learned potential PET-MAD choosing the steps (162 atoms): 38,729 s on 16 vCPUs (Intel Xeon).", "rev-vdW-DF2 relaxation of a slab in our DFT code (125 atoms): 209 s on 16 vCPUs (Intel Xeon).", "a run of our DFT code that needed more memory, 2 runs (125 to 162 atoms): 249 to 346 s each on 16 vCPUs (AMD EPYC, Intel Xeon).", "rev-vdW-DF2 single point on a slab in our DFT code, with a search for lower electronic states, 2 runs (125 to 162 atoms): 778 to 1,079 s each on 32 vCPUs (Intel Xeon).", "r²SCAN+rVV10 single point on a slab in our DFT code, with a search for lower electronic states, 2 runs (125 to 162 atoms): 829 to 852 s each on 16 vCPUs (Intel Xeon).", "optB88-vdW single point on a slab in our DFT code, with a search for lower electronic states, 2 runs (125 to 162 atoms): 173 to 727 s each on 16 vCPUs (AMD EPYC, Intel Xeon).", "RPBE single point on a slab in our DFT code, with a search for lower electronic states, 2 runs (125 to 162 atoms): 144 to 233 s each on 16 vCPUs (AMD EPYC, Intel Xeon).", "rev-vdW-DF2 single point on a slab in our DFT code, with a search for lower electronic states (125 atoms): 90 s on 16 vCPUs (AMD EPYC).", "searches for saddles and their ends with a learned potential, and not DFT (162 atoms): 17 s on one shared H100.", "rev-vdW-DF2 relaxation of a held top in our DFT code, with the learned potential PET-MAD choosing the steps (162 atoms): 250 s on 16 vCPUs (Intel Xeon).", "rev-vdW-DF2 force constants of an adsorbate by finite differences in our DFT code, 7 runs (162 atoms): 2,065 to 3,521 s each on 16 vCPUs (Intel Xeon)."]}